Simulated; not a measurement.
{"material": "GaSe on Mo₀.₂₅W₀.₇₅Se₂", "family": "stacked monolayers of unlike semiconductors", "design": {"first": "Mo0.25W0.75Se2", "second": "GaSe"}, "what": "The band offsets of one monolayer on another. The barrier for an electron is the second sheet's conduction edge less the first's, and for a hole the first's valence edge less the second's. Where a sheet's two faces are of different elements, the one named last faces the other sheet. A polar sheet's free structure may be given either way up. No sheet's stability was tested. Structures are Cartesian, in Å.", "method": "Each free sheet is relaxed in r²SCAN+rVV10 within its structure type, after a rough relaxation in PBEsol. Its band edges against the vacuum are HSE06's, with r²SCAN's shift by spin–orbit coupling. A slightly strained common cell, relaxed in r²SCAN+rVV10, adds the dipole that joining makes. It stands for a twisted or incommensurate stack, on which the spacing and binding depend. The sheets' mixing of states and screening of each other are left out, as are excitons, and an alloy is one ordered cell. All is in VASP, without spin polarisation.", "check_against_measurements": {"summary": "No barrier for electrons was scored against a measurement in this family. Five between dichalcogenides of Mo, W or Pt were missed by 0.07 eV on average (Baranowski 2017, Li 2021, Catanzaro 2023, Zhao 2024, Zhang 2025). The one that was found for another sheet, from MoS₂ into BN, is converted from two measurements for holes that disagree (Xing 2020, Huberich 2026), and the calculation is 1.3 eV under their mean. The barrier for holes failed its check, mostly through doubtful measurements that it missed by up to 2.8 eV, as from WSe₂ into SnS₂ (Zribi 2019). It was 0.4 to 0.5 eV too small into BN from three dichalcogenides (Ulstrup 2019, Sushko 2020, Magorrian 2022), and 0.4 too large from MoSe₂ into PbI₂ (Xiao 2020). From WS₂ into GaS it is 0.97 eV, against 0.58 for stoichiometric GaS and 0.92 for a sulphur-poor film (Lu 2021). The least change below is a guess from those misses. No binding energy was checked.", "properties": {"barrier for electrons": {"bar": "unchecked", "least_change_taken_as_resolved": "0.6 eV"}}, "failed": {"barrier for holes": "an error in a change of 1.12 eV, against a bar of 0.35 and 1.07 for predicting no change, mostly through three doubtful measurements among nine"}}, "caution": "Some of these results are doubtful; see the notes after them.", "first": {"name": "Mo0.25W0.75Se2", "formula": "MoW3Se8", "structure_type": "trigonal prisms, with the metals ordered in a 2×2 cell", "edges_against_the_facing_vacuum_eV": {"r2SCAN": {"valence": -5.37, "conduction": -3.743}, "HSE06": {"valence": -5.562, "conduction": -3.591}, "HSE06_with_spin_orbit_shift": {"valence": -5.36, "conduction": -3.618}}, "edges_in_this_cell's_zone": ["K", "K"], "gap_eV": 1.741, "least_direct_gap_eV": 1.741, "vacuum_rise_from_far_to_facing_side_eV": -0.0, "before_relaxing": {"symbols": ["Se", "Mo", "Se", "Se", "W", "Se", "Se", "W", "Se", "Se", "W", "Se"], "cell": [[6.7072, 0.0, 0.0], [-3.3536, 5.808606, 0.0], [0.0, 0.0, 17.349461]], "positions": [[-0.0, 1.936202, 7.0], [0.0, 0.0, 8.674731], [-0.0, 1.936202, 10.349461], [-1.6768, 4.840505, 7.0], [-1.6768, 2.904303, 8.674731], [-1.6768, 4.840505, 10.349461], [3.3536, 1.936202, 7.0], [3.3536, 0.0, 8.674731], [3.3536, 1.936202, 10.349461], [1.6768, 4.840505, 7.0], [1.6768, 2.904303, 8.674731], [1.6768, 4.840505, 10.349461]]}, "relaxed": {"symbols": ["Se", "Mo", "Se", "Se", "W", "Se", "Se", "W", "Se", "Se", "W", "Se"], "cell": [[6.612208, 0.0, 0.0], [-3.306104, 5.72634, 0.0], [0.0, 0.0, 17.330514]], "positions": [[-0.0, 1.909514, 7.0], [-0.0, 0.0, 8.665257], [-0.0, 1.909514, 10.330514], [-1.652416, 4.771583, 7.0], [-1.647469, 2.866394, 8.665257], [-1.652416, 4.771583, 10.330514], [3.306104, 1.90878, 7.003111], [-0.0, 5.719893, 8.665257], [3.306104, 1.90878, 10.327403], [1.652416, 4.771583, 7.0], [1.647469, 2.866394, 8.665257], [1.652416, 4.771583, 10.330514]]}}, "second": {"name": "GaSe", "formula": "GaSe", "structure_type": "like GaSe, with pairs of bonded cations", "edges_against_the_facing_vacuum_eV": {"r2SCAN": {"valence": -6.069, "conduction": -3.491}, "HSE06": {"valence": -6.356, "conduction": -3.353}, "HSE06_with_spin_orbit_shift": {"valence": -6.333, "conduction": -3.35}}, "edges_in_this_cell's_zone": ["0.28 Å⁻¹ from Γ", "Γ"], "gap_eV": 2.983, "least_direct_gap_eV": 3.05, "vacuum_rise_from_far_to_facing_side_eV": 0.0, "before_relaxing": {"symbols": ["Se", "Ga", "Ga", "Se"], "cell": [[3.7268, 0.0, 0.0], [-1.8634, 3.227503, 0.0], [0.0, 0.0, 18.655148]], "positions": [[0.0, 2.151669, 7.0], [0.0, 0.0, 8.107574], [0.0, 0.0, 10.547574], [0.0, 2.151669, 11.655148]]}, "relaxed": {"symbols": ["Se", "Ga", "Ga", "Se"], "cell": [[3.751026, 0.0, 0.0], [-1.875513, 3.248484, 0.0], [0.0, 0.0, 18.760122]], "positions": [[-0.0, 2.165656, 7.0], [-0.0, 0.0, 8.164081], [-0.0, 0.0, 10.596041], [-0.0, 2.165656, 11.760122]]}}, "alignment": "type I, with both carriers lowest in Mo₀.₂₅W₀.₇₅Se₂", "barriers_from_first_into_second_eV": {"electron": 0.238, "hole": 1.004}, "stack": {"principal_strains": [[0.0114, 0.0114], [-0.011, -0.011]], "spacing_A": 3.53, "rigid_binding_meV_per_A2": 14.56, "rise_of_second_sheet_by_the_dipole_eV": -0.03, "before_relaxing": {"symbols": ["Se", "Mo", "Se", "Se", "W", "Se", "Se", "W", "Se", "Se", "W", "Se", "Se", "Mo", "Se", "Se", "W", "Se", "Se", "W", "Se", "Se", "W", "Se", "Se", "Mo", "Se", "Se", "W", "Se", "Se", "W", "Se", "Se", "W", "Se", "Se", "Mo", "Se", "Se", "W", "Se", "Se", "W", "Se", "Se", "W", "Se", "Se", "Ga", "Ga", "Se", "Se", "Ga", "Ga", "Se", "Se", "Ga", "Ga", "Se", "Se", "Ga", "Ga", "Se", "Se", "Ga", "Ga", "Se", "Se", "Ga", "Ga", "Se", "Se", "Ga", "Ga", "Se", "Se", "Ga", "Ga", "Se", "Se", "Ga", "Ga", "Se", "Se", "Ga", "Ga", "Se", "Se", "Ga", "Ga", "Se", "Se", "Ga", "Ga", "Se", "Se", "Ga", "Ga", "Se"], "cell": [[13.375308, 0.0, 0.0], [-6.687654, 11.583357, 0.0], [0.0, 0.0, 25.366636]], "positions": [[0.0, 1.931302, 7.0], [0.0, 0.0, 8.665257], [0.0, 1.931302, 10.330514], [-1.67127, 4.826027, 7.0], [-1.666267, 2.8991, 8.665257], [-1.67127, 4.826027, 10.330514], [3.343827, 1.930559, 7.003111], [0.0, 5.785158, 8.665257], [3.343827, 1.930559, 10.327403], [1.67127, 4.826027, 7.0], [1.666267, 2.8991, 8.665257], [1.67127, 4.826027, 10.330514], [-3.343827, 7.72298, 7.0], [-3.343827, 5.791678, 8.665257], [-3.343827, 7.72298, 10.330514], [-5.015097, 10.617706, 7.0], [-5.010094, 8.690778, 8.665257], [-5.015097, 10.617706, 10.330514], [0.0, 7.722238, 7.003111], [-3.343827, 11.576836, 8.665257], [0.0, 7.722238, 10.327403], [-1.672557, 10.617706, 7.0], [-1.67756, 8.690778, 8.665257], [-1.672557, 10.617706, 10.330514], [6.687654, 1.931302, 7.0], [6.687654, 0.0, 8.665257], [6.687654, 1.931302, 10.330514], [5.016384, 4.826027, 7.0], [5.021387, 2.8991, 8.665257], [5.016384, 4.826027, 10.330514], [10.031481, 1.930559, 7.003111], [6.687654, 5.785158, 8.665257], [10.031481, 1.930559, 10.327403], [8.358924, 4.826027, 7.0], [8.353921, 2.8991, 8.665257], [8.358924, 4.826027, 10.330514], [3.343827, 7.72298, 7.0], [3.343827, 5.791678, 8.665257], [3.343827, 7.72298, 10.330514], [1.672557, 10.617706, 7.0], [1.67756, 8.690778, 8.665257], [1.672557, 10.617706, 10.330514], [6.687654, 7.722238, 7.003111], [3.343827, 11.576836, 8.665257], [6.687654, 7.722238, 10.327403], [5.015097, 10.617706, 7.0], [5.010094, 8.690778, 8.665257], [5.015097, 10.617706, 10.330514], [7.512089, 6.110183, 18.366636], [8.026524, 8.189247, 17.202555], [8.026524, 8.189247, 14.770595], [7.512089, 6.110183, 13.606514], [8.540959, 2.546073, 18.366636], [9.055394, 4.625137, 17.202555], [9.055394, 4.625137, 14.770595], [8.540959, 2.546073, 13.606514], [2.882175, 10.56532, 18.366636], [10.084264, 1.061027, 17.202555], [10.084264, 1.061027, 14.770595], [2.882175, 10.56532, 13.606514], [3.911045, 7.00121, 18.366636], [4.42548, 9.080274, 17.202555], [4.42548, 9.080274, 14.770595], [3.911045, 7.00121, 13.606514], [4.939914, 3.437101, 18.366636], [5.454349, 5.516165, 17.202555], [5.454349, 5.516165, 14.770595], [4.939914, 3.437101, 13.606514], [-0.71887, 11.456348, 18.366636], [6.483219, 1.952055, 17.202555], [6.483219, 1.952055, 14.770595], [-0.71887, 11.456348, 13.606514], [0.31, 7.892238, 18.366636], [0.824435, 9.971302, 17.202555], [0.824435, 9.971302, 14.770595], [0.31, 7.892238, 13.606514], [1.33887, 4.328128, 18.366636], [1.853305, 6.407192, 17.202555], [1.853305, 6.407192, 14.770595], [1.33887, 4.328128, 13.606514], [2.36774, 0.764018, 18.366636], [2.882175, 2.843082, 17.202555], [2.882175, 2.843082, 14.770595], [2.36774, 0.764018, 13.606514], [-3.291044, 8.783265, 18.366636], [-2.776609, 10.862329, 17.202555], [-2.776609, 10.862329, 14.770595], [-3.291044, 8.783265, 13.606514], [-2.262175, 5.219155, 18.366636], [-1.74774, 7.29822, 17.202555], [-1.74774, 7.29822, 14.770595], [-2.262175, 5.219155, 13.606514], [12.142003, 1.655046, 18.366636], [-0.71887, 3.73411, 17.202555], [-0.71887, 3.73411, 14.770595], [12.142003, 1.655046, 13.606514], [6.483219, 9.674293, 18.366636], [0.31, 0.17, 17.202555], [0.31, 0.17, 14.770595], [6.483219, 9.674293, 13.606514]]}, "relaxed": {"symbols": ["Se", "Mo", "Se", "Se", "W", "Se", "Se", "W", "Se", "Se", "W", "Se", "Se", "Mo", "Se", "Se", "W", "Se", "Se", "W", "Se", "Se", "W", "Se", "Se", "Mo", "Se", "Se", "W", "Se", "Se", "W", "Se", "Se", "W", "Se", "Se", "Mo", "Se", "Se", "W", "Se", "Se", "W", "Se", "Se", "W", "Se", "Se", "Ga", "Ga", "Se", "Se", "Ga", "Ga", "Se", "Se", "Ga", "Ga", "Se", "Se", "Ga", "Ga", "Se", "Se", "Ga", "Ga", "Se", "Se", "Ga", "Ga", "Se", "Se", "Ga", "Ga", "Se", "Se", "Ga", "Ga", "Se", "Se", "Ga", "Ga", "Se", "Se", "Ga", "Ga", "Se", "Se", "Ga", "Ga", "Se", "Se", "Ga", "Ga", "Se", "Se", "Ga", "Ga", "Se"], "cell": [[13.375308, 0.0, 0.0], [-6.687654, 11.583357, 0.0], [0.0, 0.0, 25.62939]], "positions": [[0.001218, 1.931127, 7.004307], [0.000699, -0.000422, 8.659567], [0.005976, 1.93493, 10.30874], [-1.670612, 4.822903, 7.000854], [-1.663463, 2.89637, 8.654816], [-1.663356, 4.821586, 10.29997], [3.345417, 1.930506, 7.010197], [0.000836, 5.783849, 8.647266], [3.346015, 1.934577, 10.30846], [1.672325, 4.824934, 7.0], [1.66806, 2.900676, 8.654229], [1.674562, 4.832041, 10.297572], [-3.346143, 7.723465, 7.003102], [10.032115, 5.788031, 8.65374], [-3.343191, 7.715921, 10.305012], [-5.014216, 10.616752, 7.006681], [-5.009473, 8.690534, 8.659118], [-5.013349, 10.615623, 10.314444], [-0.001243, 7.723268, 7.00321], [-3.345011, 11.576185, 8.659167], [-0.003722, 7.719993, 10.291364], [-1.675521, 10.618293, 7.004231], [-1.681435, 8.68984, 8.652177], [-1.678227, 10.612931, 10.309168], [6.687415, 1.933317, 7.006713], [6.684242, 0.000754, 8.657422], [6.686329, 1.932902, 10.315982], [5.019775, 4.825585, 7.005017], [5.023218, 2.901798, 8.659566], [5.018139, 4.83117, 10.311138], [10.030774, 1.92945, 7.010537], [6.689485, 5.784229, 8.659516], [10.033553, 1.928995, 10.309406], [8.357019, 4.8237, 7.005651], [8.353088, 2.898085, 8.659819], [8.361302, 4.821837, 10.31297], [3.344989, 7.726515, 7.002075], [3.346291, 5.795272, 8.651864], [3.338337, 7.729989, 10.303365], [1.67278, 10.619332, 7.003856], [1.675843, 8.693176, 8.65149], [1.66521, 10.616621, 10.308206], [6.687905, 7.72234, 7.011042], [3.342378, 11.575098, 8.659227], [6.686627, 7.72209, 10.309998], [5.013946, 10.617751, 7.006344], [5.009127, 8.69331, 8.658372], [5.011729, 10.618535, 10.31363], [7.51259, 6.110207, 18.627851], [8.026143, 8.187106, 17.446143], [8.024286, 8.187509, 15.01716], [7.512341, 6.110282, 13.832272], [8.540559, 2.546922, 18.62939], [9.056741, 4.624948, 17.447346], [9.054359, 4.624844, 15.018274], [8.538636, 2.549109, 13.830298], [2.883022, 10.566518, 18.627825], [10.082713, 1.063882, 17.447519], [10.082298, 1.065206, 15.016173], [2.886374, 10.566083, 13.834923], [3.911539, 7.001211, 18.625896], [4.424548, 9.081774, 17.446458], [4.425803, 9.082682, 15.017055], [3.914684, 6.995677, 13.840487], [4.937566, 3.438416, 18.627532], [5.455808, 5.515844, 17.446383], [5.456212, 5.514323, 15.018248], [4.93767, 3.433546, 13.833403], [-0.718938, 11.457153, 18.626241], [6.482679, 1.956653, 17.446781], [6.483289, 1.957075, 15.018081], [-0.714618, 11.460264, 13.837173], [0.312825, 7.893143, 18.62599], [0.825944, 9.975639, 17.446794], [0.827702, 9.978479, 15.020449], [0.316648, 7.894666, 13.85026], [1.338595, 4.326202, 18.627319], [1.854761, 6.403909, 17.447643], [1.856368, 6.402974, 15.021135], [1.334789, 4.322094, 13.844822], [2.36683, 0.763229, 18.627042], [2.879869, 2.840162, 17.446455], [2.880893, 2.837125, 15.019122], [2.365108, 0.76271, 13.833302], [-3.291329, 8.782644, 18.625884], [-2.778004, 10.861092, 17.446336], [-2.777765, 10.861607, 15.018543], [-3.289399, 8.787656, 13.839333], [-2.261692, 5.219698, 18.627908], [-1.743022, 7.297581, 17.447544], [-1.74447, 7.298779, 15.020872], [-2.266571, 5.223831, 13.84413], [12.141809, 1.654305, 18.628351], [-0.719601, 3.732487, 17.448528], [-0.720995, 3.731054, 15.018559], [12.136628, 1.654485, 13.833618], [6.48327, 9.672757, 18.627139], [0.307328, 0.168414, 17.447013], [0.306819, 0.167656, 15.015077], [6.484075, 9.672693, 13.830454]]}}, "notes_on_the_results": {"warnings": ["One barrier is too near zero for this method to settle the type of alignment."]}, "run_times": ["r²SCAN+rVV10 relaxation of a free sheet in VASP, on 5×5 k-points (12 atoms): 1,247 s on 16 vCPUs (Intel Xeon).", "r²SCAN and HSE06 bands of a free sheet in VASP, on 6×6 k-points (12 atoms): 261 s on 60 vCPUs (Intel Xeon).", "r²SCAN bands of a free sheet with spin–orbit coupling in VASP, on 6×6 k-points (12 atoms): 199 s on 60 vCPUs (Intel Xeon).", "r²SCAN+rVV10 relaxation of a free sheet in VASP, on 9×9 k-points (4 atoms): 320 s on 16 vCPUs (AMD EPYC).", "r²SCAN and HSE06 bands of a free sheet in VASP, on 12×12 k-points (4 atoms): 232 s on 16 vCPUs (AMD EPYC).", "r²SCAN bands of a free sheet with spin–orbit coupling in VASP, on 24×24 k-points (4 atoms): 278 s on 16 vCPUs (AMD EPYC).", "r²SCAN+rVV10 search for the stack's spacing in VASP, on 2×2 k-points (100 atoms): 2,583 s on 60 vCPUs (AMD EPYC).", "r²SCAN+rVV10 relaxation of the stack in VASP, on 2×2 k-points (100 atoms): 1,524 s on 60 vCPUs (Intel Xeon).", "r²SCAN+rVV10 energy and dipole of the stack in VASP, on 2×2 k-points (100 atoms): 7,031 s on 60 vCPUs (AMD EPYC).", "r²SCAN+rVV10 energy and dipole of the stack's lower sheet in VASP, on 2×2 k-points (48 atoms): 566 s on 60 vCPUs (Intel Xeon).", "r²SCAN+rVV10 energy and dipole of the stack's upper sheet in VASP, on 2×2 k-points (52 atoms): 753 s on 60 vCPUs (AMD EPYC)."]}